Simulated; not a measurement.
{"film": "amorphous In–Ga–Zn oxide (In:Ga:Zn = 3:2:1)", "defect": "one H in an oxygen vacancy", "method": "Plane-wave PAW DFT in VASP 6.6.1, with the potentials In_d, Ga_d_GW, Zn, O and H, at 450 eV, in a periodic amorphous cell of about 72 metal atoms, made self-consistent at the one k-point (¼, ¼, ¼). Each run begins with a rough one in PBEsol, which in a charged cell gives a BRMIX warning, as it starts from neutral atoms. Every run is a single point at a structure that r²SCAN relaxed in our DFT code, in a cell that a learned potential had quenched. A defect's structure is a minimum from a search about one site. It needn't be the lowest there, nor its charge the stable one. The cell has one defect for about 100 O, and a uniform background cancels any charge. Its O are matched to the perfect film's by the least movement, which also names any vacant site, and a distance from the defect is from the nearest of that site and its H. r²SCAN and LAK are meta-GGAs, and HSE06 is a screened hybrid. A quadrupole coupling, as NMR sees it, is C_Q = eQV_zz/h, where V_zz is the largest principal value in size of the electric field gradient at the nucleus, with the atoms at rest and no spin. η is that tensor's asymmetry, from 0 to 1, and near 1 the sign of C_Q means little. Q is 2.85783 for ²H, −25.58 for ¹⁷O, 772 for ¹¹⁵In, 107 for ⁷¹Ga and 122 for ⁶⁷Zn, in mb (Pyykkö, Mol. Phys. 116, 1328, 2018), the last good to 8%. The cores are frozen, so their polarisation is left out. The atoms described are any H, any hydroxyl's O, the nearest metal to any H on metal and, where electrons are trapped, the nearby metal or pair of metals whose spheres gain most s electrons in r²SCAN. Beside an H, those must also match the metals that hold the electrons in our DFT code. If that leaves no O or no metal, the most changed one is added, which is that within 4 Å whose 1s level the defect moves most, up or down. In, Ga and Zn count as bonded to O within 2.65, 2.35 and 2.5 Å, and to H within 2.45, 2.2 and 2.25, and H to O within 1.3.", "film's_making": "The film is modelled by 8 cubic, periodic and stoichiometric cells of 174 atoms, with no surface and no hydrogen of their own. A learned potential cooled each from a melt, at 10 K/ps from 1,900 to 700 K, at no pressure. r²SCAN relaxed the cells to zero pressure, though a cube keeps a shear stress of about 1 GPa, and aged them: it put a vacancy (neutral, and +2) or a proton at each O, or a hydride beside each metal atom, relaxed, undid that and relaxed again, and kept any form that was over 0.04 eV lower with no O–O or metal–metal bond. A wider search can still find lower ones. A sputtered or ALD film isn't made so, and its structure may differ.", "known_errors": "Against PySCF's r²SCAN with all electrons in 11 small molecules, the gradients at In, Ga and Zn were on average 10 to 12% too small with the usual potentials, and 2 to 4% with semicore ones, which free the next s and p shells. With either they were about 4% too small at O, and 3% too large at H. In four cells of amorphous InGaZnO₄, semicore potentials raised In's by 10%, Ga's by 9% and Zn's by 4%. No value here is corrected for that. In five defects' cells with the usual potentials, a cutoff of 600 eV or four k-points moved an element's in r²SCAN by under 1% on average. No larger cell was tried, and no second code has repeated a film.", "lab_check": "Against seven measured couplings of Zn, Ga and O in crystalline oxides and hydroxides, r²SCAN's median miss was 20%, which misses our bar of 15%, LAK's 20% and HSE06's 18%. r²SCAN's were 20 to 26% too small at three Ga, 43% at the one Zn, and up to 17% too large at three O. With semicore potentials, which we tried afterwards, its median miss was 18%. We found none at In or H, or in a film.", "series": "Quadrupole couplings: single H atoms in oxygen vacancies in amorphous In–Ga–Zn oxide (In:Ga:Zn = 3:2:1)", "cell": {"name": "cell 3, site 118", "atoms_with_no_defect": "In36 Ga24 Zn12 O102", "side_Å": 12.99, "film's_density_g/cm³": 6.15}, "charge": "+1", "hydrogen_is": "H on metal", "metals_about_the_vacant_site_in_the_perfect_film": "In2GaZn", "atoms_within_4_Å_of_the_defect_or_described_below,_by_their_numbers_in_this_cell,_xyz_in_Å": "the vacant site: 2.40 -1.15 6.22; H 173: 0.00 0.00 0.00; O 85: 3.06 -2.56 -6.34; Ga 59: 0.22 -0.45 1.61; Zn 63: 0.83 -1.72 5.37; In 3: -1.49 0.70 -0.97; In 9: 4.08 -1.11 5.30; O 114: 2.15 -0.93 4.19; O 170: 1.26 -0.49 -4.86; Ga 44: 1.83 -2.40 -4.90; In 27: 2.48 1.15 -5.88; O 168: 1.79 0.62 1.64; O 89: 4.37 0.08 -5.66; O 115: -1.54 -1.23 1.70; O 167: -0.78 2.51 0.15; O 164: 1.33 -1.34 -1.91; O 158: -1.90 -1.42 -1.32; O 76: 3.58 1.07 5.09; In 29: 1.22 2.42 0.64; O 146: 0.46 -3.04 -6.02; O 125: -0.08 1.09 -2.65; O 72: 0.94 -2.15 1.70; O 92: 0.99 1.65 5.70; O 169: -0.81 -0.89 5.99; O 93: -3.02 1.08 0.55; O 154: 4.01 -2.86 3.97; Ga 39: -0.22 -2.35 -2.24; O 80: -0.37 0.50 3.20; O 137: 3.30 -2.16 -3.74; O 171: 0.86 -3.22 4.10; Ga 51: 1.39 0.11 -3.03; O 83: 2.89 1.72 -0.53; In 17: 1.82 1.18 3.76; In 15: -2.06 -2.74 0.40; In 22: 4.79 -3.17 -5.26; O 119: 5.83 -2.00 6.23; Ga 55: 2.42 -2.46 2.89; Zn 66: -0.79 -0.46 -5.07; In 19: -2.54 0.36 2.72; Ga 41: -2.42 2.87 0.94; In 8: 3.81 0.20 0.64; Ga 45: 3.99 -4.47 4.87; In 14: 0.66 -4.65 5.63; Zn 62: -0.83 0.84 5.13; O 95: -2.67 1.63 -2.45; O 107: -0.79 -3.78 -1.05", "about_this_form": ["The film doesn't go back once this defect is undone, so its changes include a lasting rearrangement."], "nuclei": [{"nucleus": "²H of atom 173", "is": "an H on metal", "neighbours_(and_how_many_O_each_metal_has)": "Ga at 1.69 Å (4 O), In at 1.91 Å (5 O); nearest O at 2.51 and 2.60 Å", "C_Q_MHz": {"r²SCAN": 0.068, "LAK": 0.071, "HSE06": 0.071}, "η": {"r²SCAN": 0.15, "LAK": 0.14, "HSE06": 0.15}}, {"nucleus": "¹⁷O of atom 170", "is": "the most changed O within 4 Å", "neighbours_(and_how_many_O_each_metal_has)": "Ga at 1.93 Å (4 O), Ga at 1.99 Å (5 O), Zn at 2.06 Å (4 O), In at 2.29 Å (6 O)", "from_the_defect_Å": 2.32, "in_the_perfect_film": "Ga at 1.81 Å (4 O), Zn at 1.95 Å (4 O), In at 2.18 Å (6 O)", "moved_from_there_Å": 0.33, "in_the_perfect_film_in_r²SCAN": {"C_Q_MHz": 2.64, "η": 0.48}, "C_Q_MHz": {"r²SCAN": 2.32, "LAK": 2.29, "HSE06": 2.4}, "η": {"r²SCAN": 0.27, "LAK": 0.26, "HSE06": 0.28}}, {"nucleus": "⁷¹Ga of atom 59", "is": "the nearest metal to an H on metal", "neighbours": "O at 1.84, 1.90, 1.93 and 1.95 Å; H at 1.69 Å; nearest metal Zn at 2.93 Å", "from_the_defect_Å": 1.69, "in_the_perfect_film": "O at 1.85, 1.88, 1.91, 1.97 and 2.04 Å; nearest metal In at 2.98 Å", "moved_from_there_Å": 0.23, "in_the_perfect_film_in_r²SCAN": {"C_Q_MHz": 9.9, "η": 0.54}, "C_Q_MHz": {"r²SCAN": -12.3, "LAK": -12.2, "HSE06": -12.8}, "η": {"r²SCAN": 0.69, "LAK": 0.7, "HSE06": 0.73}}], "other_atoms_within_4_Å": {"columns": "the atom (and its neighbours), its distance from the defect in Å, C_Q in MHz in the perfect film in r²SCAN, the same here in r²SCAN, LAK and HSE06, and η here in r²SCAN", "rows": ["O 85 (In2Ga, was InGa2) 1.61 4.15 3.82 3.61 3.99 0.11", "Zn 63 (4 O) 1.88 20.8 29.7 30.3 30.2 0.61", "In 3 (5 O and 1 H, was 6 O) 1.91 265 -122 -122 -125 0.54", "In 9 (7 O, was 6 O) 1.92 137 102 101 108 0.86", "O 114 (In2GaZn, was InGa2Zn) 2.05 -3.23 -1.66 -1.70 1.57 0.88", "Ga 44 (5 O, was 4 O) 2.32 -20.5 -24.2 -24.5 -25.0 0.81", "In 27 (6 O) 2.47 -106 188 186 197 0.78", "O 168 (In3Ga, was In2Ga) 2.51 4.87 1.04 0.97 1.04 0.25", "O 89 (In3Ga) 2.57 -3.42 -3.51 -3.47 -3.54 0.69", "O 115 (In2GaZn, was In3Ga) 2.61 0.75 -3.28 3.07 -3.49 1.00", "O 167 (In2Ga) 2.63 4.94 5.28 4.93 5.50 0.77", "O 164 (Ga3) 2.68 5.52 5.53 5.26 5.64 0.42", "O 158 (In3Ga) 2.71 2.06 -1.58 -1.47 -1.67 0.77", "O 76 (In4) 2.76 1.79 2.32 2.20 2.43 0.80", "In 29 (5 O, was 6 O) 2.78 208 264 261 277 0.42", "O 146 (In2GaZn, was In2Ga) 2.81 -4.15 -2.92 -2.80 -3.03 0.84", "O 125 (InGa2, was In2Ga2) 2.87 3.90 4.58 4.23 4.83 0.61", "O 72 (InGa2Zn, was In2GaZn) 2.89 -2.62 4.04 3.83 4.20 0.47", "O 92 (In2GaZn) 3.18 2.67 2.75 2.57 2.93 0.49", "O 169 (InZn3) 3.23 -2.51 -2.79 -2.70 -2.88 0.65", "O 93 (In3Ga) 3.25 2.53 1.96 1.85 2.03 0.70", "O 154 (In2Ga2, was InGa2) 3.25 4.27 2.95 2.82 -3.00 0.98", "Ga 39 (5 O) 3.26 5.0 9.6 10.0 10.2 0.45", "O 80 (In2GaZn) 3.26 4.42 4.70 4.34 4.96 0.22", "O 137 (In2Ga2) 3.31 3.40 2.95 2.79 3.09 0.64", "O 171 (InGaZn2) 3.33 -1.68 2.02 1.90 2.10 0.34", "Ga 51 (4 O) 3.34 -12.2 18.7 18.8 19.6 0.44", "O 83 (In2Ga, was In3Ga) 3.40 2.93 4.78 4.41 5.05 0.29", "In 17 (6 O) 3.44 -204 188 187 197 0.50", "In 15 (5 O, was 6 O) 3.45 -173 134 132 141 0.78", "In 22 (6 O) 3.47 292 218 216 229 0.93", "O 119 (In2GaZn) 3.53 2.64 2.10 2.01 2.15 0.72", "Ga 55 (6 O, was 5 O) 3.58 9.1 -10.8 -10.9 -11.1 0.72", "Zn 66 (4 O) 3.68 9.7 20.2 20.4 20.4 0.76", "In 19 (6 O) 3.74 159 209 208 219 0.79", "Ga 41 (4 O, was 5 O) 3.87 18.0 20.1 20.2 20.9 0.68", "In 8 (6 O) 3.87 -162 -228 -225 -242 0.10", "Ga 45 (4 O, was 5 O) 3.92 12.9 -10.4 -10.6 -11.0 0.76", "In 14 (5 O) 3.95 180 -159 -158 -167 0.49", "Zn 62 (5 O) 3.95 -14.3 -24.7 -25.0 -25.4 0.29", "O 95 (In3Ga) 3.98 1.83 2.10 1.93 2.25 0.09", "O 107 (In2Ga2) 4.00 -3.09 -3.58 -3.58 -3.55 0.83"]}, "run_times": ["r²SCAN ground state, with core levels and field gradients, in VASP, 2 runs (174 atoms): 443 to 928 s each on 16 vCPUs (AMD EPYC).", "LAK ground state, with core levels and field gradients, in VASP (174 atoms): 551 s on 16 vCPUs (AMD EPYC).", "HSE06 ground state, with core levels and field gradients, in VASP (174 atoms): 2,347 s on 16 vCPUs (Intel Xeon)."]}